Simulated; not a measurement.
{"formula": "ZrRhPtGa", "space_group": "I-4m2", "property": "orbital make-up of the electronic states", "method": {"name": "r²SCAN, with Löwdin's projections of the states", "program": "our DFT code", "known_error": "In our tests on 61 crystals, our DFT code and VASP agreed within 0.05 eV on a centre and 1 point on a share nine times in ten, but another choice of orbitals often changes a share by 10 to 60% of itself, and typically moves a centre by 0.1 eV, or by 0.3 for an early metal's d and 0.7 for a metal's p."}, "notes": ["Our DFT code projects the states on free atoms' orbitals, made orthogonal by Löwdin's method, and our own script averages over energy, so counts and shares are approximate.", "A shell's centre is the mean energy of the middle 80% of its filled states, over all its element's atoms, and its marks are the means around their 10% and 90% points. Its count includes its share of the bonds, so a formally empty shell has one too.", "Energies are from the Fermi level, and states are counted down to −12 eV, or −17 for Zr 4d, Ga 4s and Ga 4p. A shell may have gaps between its marks, so its centre is a mean and needn't be a level. Weight in a distant band can pull a mark far out, and the centre too.", "Densities of states are of both spins, and are converged to about 5%, except beside narrow peaks and in dips. Those at the Fermi level are averaged over about 0.1 eV, so beside a steep edge they take in its tail.", "The rest of the states lies in shells that aren't named, such as most elements' outer s, or in no orbital, as between the atoms. Most metals' empty p shells aren't projected on, so their neighbours' counts and shares take in part of that weight.", "These states are calculated without spin–orbit coupling, which would split Pt 5d."], "structure": {"cell": {"a": 4.094, "c": 7.607}, "sites": [["Zr", "2a", 0, 0, 0], ["Rh", "2c", 0, 0.5, 0.25], ["Pt", "2d", 0, 0.5, 0.75], ["Ga", "2b", 0, 0, 0.5]], "relaxed_in": "r²SCAN", "starting_structure": "a calculated one from the Alexandria database"}, "values": {"filled_shells": {"Zr 4d": {"electrons_per_atom": 3.0, "centre_eV": -3.52, "lower_mark_eV": -6.6, "upper_mark_eV": -0.9}, "Rh 4d": {"electrons_per_atom": 8.3, "centre_eV": -3.06, "lower_mark_eV": -5.3, "upper_mark_eV": -1.7}, "Pt 5d": {"electrons_per_atom": 8.9, "centre_eV": -4.37, "lower_mark_eV": -5.7, "upper_mark_eV": -2.3}, "Ga 4s": {"electrons_per_atom": 1.2, "centre_eV": -7.56, "lower_mark_eV": -9.2, "upper_mark_eV": -2.3}, "Ga 4p": {"electrons_per_atom": 2.4, "centre_eV": -3.91, "lower_mark_eV": -6.4, "upper_mark_eV": -1.0}}, "states_at_the_fermi_level_per_eV_per_atom": 0.14, "mean_states_per_eV_per_atom_in_ranges_from_the_fermi_level": {"−1.5 to 0 eV": 0.31, "−0.3 to 0 eV": 0.16, "0 to 0.3 eV": 0.44, "0 to 1.5 eV": 0.6}, "shares_at_the_fermi_level_percent": {"Zr 4d": 30, "Rh 4d": 25, "Ga 4p": 22, "Pt 5d": 15, "Ga 4s": 1, "the rest": 8}, "states_at_the_fermi_level_per_eV_per_atom_of_its_element": {"Zr 4d": 0.17, "Rh 4d": 0.14, "Pt 5d": 0.084, "Ga 4s": 0.003, "Ga 4p": 0.12}}, "ground_state": {"method": "r²SCAN", "program": "our DFT code", "energy_above_hull_meV_per_atom": 61, "magnetic_order": "none"}, "notes_on_the_results": {"notes": ["Within 1.5 eV of the Fermi level the density of states, per eV and atom and averaged over about 0.1 eV, is highest (1.22) at +0.35 eV. It stays above half of that from +0.18 to +0.58 eV. Within 1.5 eV of the Fermi level it is lowest (0.13) at −0.05 eV."]}, "run_times": {"this_property": ["Our DFT code, r²SCAN single point with density of states (4 atoms, 10×10×10 k-mesh, 18×18×18 k-mesh for the density of states): 40 s on 4 vCPUs (AMD EPYC)."]}}